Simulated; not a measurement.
{"formula": "CdIn4Sb4S", "space_group": "R3m", "property": "electric field gradients and quadrupole couplings", "method": {"name": "r²SCAN+rVV10", "program": "dft", "known_error": "In our tests on 74 crystals, 83 quadrupole couplings of various elements lay typically 10% from the measured ones, and within 25% four times in five, though small ones can be far off."}, "notes": ["The gradients are for atoms at rest. Vzz is the tensor's principal value of largest size. A coupling is the size of eQVzz/h, for the isotope's tabulated quadrupole moment Q (Stone, IAEA, INDC(NDS)-0833, 2021). A site's number counts its element's sites in the structure's order.", "Spin–orbit coupling is left out, which can move the gradients at and beside In and Sb. In our tests it moved some heavy elements' by next to nothing, and Bi's in Bi₂Se₃ by over half."], "caution": "Some of these results are doubtful; see the notes after them.", "structure": {"cell": {"a": 4.547, "c": 55.059}, "sites": [["Cd", "3a", 0, 0, 0], ["In", "3a", 0, 0, 0.1965], ["In", "3a", 0, 0, 0.3922], ["In", "3a", 0, 0, 0.5988], ["In", "3a", 0, 0, 0.7942], ["Sb", "3a", 0, 0, 0.1451], ["Sb", "3a", 0, 0, 0.5474], ["Sb", "3a", 0, 0, 0.7428], ["Sb", "3a", 0, 0, 0.9496], ["S", "3a", 0, 0, 0.3467]], "relaxed_in": "r²SCAN+rVV10", "starting_structure": "a calculated one, made by putting other elements into a structure from the Materials Project or the Crystallography Open Database and relaxing it with the learned potential PET-OMat"}, "values": {"sites": {"Cd": {"Vzz_1e21_V_per_m2": -5.01, "asymmetry": 0.0}, "In1": {"Vzz_1e21_V_per_m2": 2.7, "asymmetry": 0.0, "isotope": "115In", "quadrupole_coupling_size_MHz": 50.4, "highest_NQR_line_MHz": 8.41}, "In2": {"Vzz_1e21_V_per_m2": 2.72, "asymmetry": 0.0, "isotope": "115In", "quadrupole_coupling_size_MHz": 50.9, "highest_NQR_line_MHz": 8.48}, "In3": {"Vzz_1e21_V_per_m2": 3.06, "asymmetry": 0.0, "isotope": "115In", "quadrupole_coupling_size_MHz": 57.1, "highest_NQR_line_MHz": 9.52}, "In4": {"Vzz_1e21_V_per_m2": 2.46, "asymmetry": 0.0, "isotope": "115In", "quadrupole_coupling_size_MHz": 45.8, "highest_NQR_line_MHz": 7.64}, "Sb1": {"Vzz_1e21_V_per_m2": 0.18, "asymmetry": 0.0, "Vzz_axis": "along c (towards a neighbouring In)", "isotope": "121Sb", "quadrupole_coupling_size_MHz": 2.42, "highest_NQR_line_MHz": 0.726}, "Sb2": {"Vzz_1e21_V_per_m2": 0.09, "asymmetry": 0.0, "Vzz_axis": "along c (towards a neighbouring In)", "isotope": "121Sb", "quadrupole_coupling_size_MHz": 1.18, "highest_NQR_line_MHz": 0.354}, "Sb3": {"Vzz_1e21_V_per_m2": 0.22, "asymmetry": 0.0, "Vzz_axis": "along c (towards a neighbouring In)", "isotope": "121Sb", "quadrupole_coupling_size_MHz": 2.93, "highest_NQR_line_MHz": 0.878}, "Sb4": {"Vzz_1e21_V_per_m2": -2.28, "asymmetry": 0.0, "Vzz_axis": "along c (towards a neighbouring Cd)", "isotope": "121Sb", "quadrupole_coupling_size_MHz": 30.0, "highest_NQR_line_MHz": 8.99}, "S": {"Vzz_1e21_V_per_m2": 1.21, "asymmetry": 0.0, "isotope": "33S", "quadrupole_coupling_size_MHz": 2.03, "highest_NQR_line_MHz": 1.01}}}, "ground_state": {"method": "r²SCAN+rVV10", "program": "dft", "energy_above_hull_meV_per_atom": 36, "magnetic_order": "none"}, "notes_on_the_results": {"notes": ["At Sb1, a coarser mesh of k-points changes the gradient by 6%.", "By Löwdin's projections, Sb1's p orbital along the axis of Vzz holds 1.18 electrons, and the two across it 1.17 each on average; Sb3's p orbital along the axis of Vzz holds 1.19 electrons, and the two across it 1.19 each on average; Sb4's p orbital along the axis of Vzz holds 1.38 electrons, and the two across it 1.18 each on average. These counts move charge from anions to cations, so they compare only between sites with like neighbours, and to about 0.03 electron. In our tests an imbalance of under 0.2 electron followed the gradient poorly.", "At Cd, In1, In2, In3, In4 and S, a coarser mesh of k-points may change the gradient by up to a quarter, or by 0.04 × 10²¹ V/m² where it is small.", "The remaining notes are on the crystal's structure and ground state.", "The ground state's bands, in r²SCAN+rVV10, touch or overlap only slightly, and that functional can close a real gap."]}, "run_times": {"this_property": ["r²SCAN+rVV10 single point with electric field gradients, 2 runs (10 atoms): 21 s (675 k-points) and 33 s (1,568 k-points) on 16 vCPUs (AMD EPYC).", "r²SCAN+rVV10 single point (10 atoms, 289 k-points): 14 s on 16 vCPUs (AMD EPYC).", "Together these used 18 vCPU-minutes."]}}